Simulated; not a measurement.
{"formula": "La3AgSnS7", "space_group": "P6_3", "property": "vacancy", "of": {"defect": "Sn vacancy", "ends_as": "S on Sn's site beside a vacancy of S", "charge": 0}, "method": {"name": "r²SCAN supercell, relaxed in a fixed cell", "program": "dft", "known_error": "In 25 pure metals the vacancy's energy was 0.3 eV from the measured one on average and up to 1.1 eV off, and five vacancies other than O's in compounds with a gap were 0.2 to 1.1 eV too low; no alloy or metallic compound was checked, and of magnetic compounds only two oxides, whose O vacancies were 0.3 and 0.9 eV too high."}, "notes": ["It is in a supercell of 72 atoms that repeats every 10.5 Å.", "In the compound the chemical potential of Sn is at most its element's, and wherever it is lower, the vacancy costs less by as much.", "Only the neutral defect was calculated, though in a crystal with a gap a charged one may cost less.", "The values leave out spin–orbit coupling.", "The remaining notes are on the crystal's structure and ground state.", "r²SCAN puts Cu's and Ag's filled d levels too high, so such a compound's gap is typically 0.6 to 1.1 eV too narrow, and can close."], "caution": "Some of these results are doubtful; see the notes after them.", "structure": {"cell": {"a": 10.486, "c": 6.049}, "sites": [["Ag", "2a", 0, 0, 0], ["La", "6c", 0.1311, 0.359, 0.0654], ["Sn", "2b", "1/3", "2/3", 0.6435], ["S", "2b", "1/3", "2/3", 0.2541], ["S", "6c", 0.0953, 0.5788, 0.8108], ["S", "6c", 0.1003, 0.2664, 0.5392]], "relaxed_in": "r²SCAN", "starting_structure": "a calculated one from the Materials Project"}, "values": {"formation_energy_with_its_atom_put_in_its_element_eV": 3.77, "element_as": "grey Sn (space group Fd-3m)", "change_of_net_moment_muB": 0.0}, "ground_state": {"method": "r²SCAN", "program": "dft", "energy_above_hull_meV_per_atom": 0, "magnetic_order": "none"}, "notes_on_the_results": {"notes": ["With no atom moved, it would take 7.06 eV in a run without spin, and perhaps far less with spin.", "Relaxing moves the nearest atoms: 4 S by between 1.85 Å inwards and 0.37 Å outwards. One S atom moves into the empty site and leaves its own, so the defect is an antisite beside a vacancy of S. The distances that shorten by 0.4 Å or more, to under 3.6 Å, are 1 S–S from 3.79 to 2.06 Å, 1 S–S from 4.01 to 2.08 Å, 1 S–S from 3.79 to 3.27 Å and 1 S–S from 4.01 to 3.40 Å.", "The crystal's gap in r²SCAN is 2.40 eV, and the vacancy leaves 2.0 electrons in it, about 0.7 eV above the valence band. Its empty levels lie down to about 0.2 eV under the conduction band.", "A learned potential (PET-OMat) gave DFT its first guess. It also pushed the atoms around this vacancy to look for other minima, and the lowest that it reached in that way led DFT to the form that counts. Such a search can miss a still lower one. Five further starting structures for DFT had a new bond or two between the vacancy's anions, or one anion moved into the empty site. Those gave no clearly lower form. Also relaxed: the same site from a starting structure with bonded anions, 0.07 eV higher (its largest move is S's 2.13 Å, its shortest new contact is S–S at 2.07 Å and its highest filled level lies about 0.7 eV above the valence band); the same site from a starting structure with an anion in the empty site, 0.14 eV higher (its largest move is S's 1.97 Å, its shortest new contact is S–S at 2.08 Å and its highest filled level lies about 0.5 eV above the valence band); the same site from a starting structure with an anion in the empty site, 0.18 eV higher (its largest move is S's 2.19 Å, its shortest new contact is S–S at 2.09 Å and its highest filled level lies about 0.6 eV above the valence band); the same site from a starting structure with bonded anions, 0.58 eV higher; the same site from the undistorted crystal, 2.27 eV higher."]}, "run_times": {"this_property": ["The learned potential PET-OMat, relaxations of a supercell with a vacancy (71 atoms, 1 defect position): 51 s on 16 vCPUs (AMD EPYC).", "r²SCAN relaxation in a fixed cell, 9 runs (4 k-points): from 23 s (72 atoms, 5 steps) to 1.7 min (71 atoms, 13 steps) on 16 vCPUs (AMD EPYC), summing to 8.4 min.", "r²SCAN single point, 18 runs (71 atoms): from 22 s (4 k-points, spin-polarised) to 71 s (18 k-points) on 16 vCPUs (AMD EPYC), summing to 11 min.", "r²SCAN single point, 3 runs: from 16 s (24 atoms, 12 k-points) to 36 s (24 atoms, 54 k-points) on 4 vCPUs (AMD EPYC), summing to 84 s.", "Together these used 5.5 vCPU-hours.", "Its runs, timed or not, include those on the perfect crystal, but not any shared ones behind its element's energy."]}}